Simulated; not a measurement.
{"material": "Ta₂AlC on AlSb(001)", "family": "metallic compounds on III–V and II–VI semiconductors", "design": {"semiconductor": "AlSb", "face": "(001)", "contact": "Ta2AlC"}, "name": "Ta₂AlC on AlSb(001)", "semiconductor": "AlSb", "semiconductor_face": "(001)", "contact": "Ta2AlC", "contact_structure": "MAX phase", "contact_space_group": "P6_3/mmc", "spin": "none, so any magnetic order is left out", "terminating_element": null, "segregated_element": null, "method": "Periodic cells of alternating semiconductor and contact, each with two interfaces and its own orientation of the contact, which takes the strain. The learned potential PET-MAD chose each cell's endings and arrangement. Our DFT code then relaxed all but the semiconductor's middle in r²SCAN (PAW, 480 eV). A barrier joins r²SCAN's Fermi level to the bulk's HSE06 band edges through the electrostatic potential in that middle, with spin–orbit coupling in the valence edge. It and the interface energy are means of the cell's two interfaces. The interface energy is against the bulk semiconductor and the strained contact, whose strain energy is the learned potential's, at the chemical potentials given, which are in the middle of any range that is left free, and against the pure element for any added atoms. That with no reservoir has each cell at the potentials that favour it least, of those that the two crystals allow. A relaxation has settled once its forces are under 0.12 eV/Å and the next step promises under 0.03 eV, or once they are under 0.35 eV/Å and two steps have gained under 0.03 eV.", "check_against_measurements": {"summary": "This method failed its comparison with measurements on such contacts. Against 47 published barriers of cleanly laid contacts on III–V crystals, nearly all pure metals and two on an antimony-covered face, it was 0.30 eV off (root mean square), and 0.19 eV too low on average. The difference between two contacts on one crystal was 0.22 eV off, which is worse than the 0.17 eV of predicting none, though the difference between two semiconductors under one metal did beat that. These compounds, the ordered alloys and interface energies are unchecked. So these values are this method's, and aren't known to be a real contact's.", "properties": {}}, "notes": ["every interface is clean and at 0 K; the search lets the outer 3 to 4 Å of each crystal mix, which for a reactive metal can take up most or all of the contact, as that may be only 11 Å thick", "the search is short and can miss the lowest arrangement, and the barriers have no image lowering or band bending", "the k-mesh is shifted to leave out the zone's centre, so states at a band's very edge aren't sampled; a negative barrier means that the Fermi level lies in the band, and its size is rough", "VASP supplied the band edges' small steps from the k-mesh to the true extrema, and the spin–orbit shift"], "electron_barrier_eV": 0.68, "hole_barrier_eV": 0.89, "hse06_band_gap_eV": 1.57, "interface_energy_J_per_m2": 1.39, "interface_energy_with_no_reservoir_J_per_m2": 1.52, "values_are": "means over the cells", "cells_without_a_result": 0, "barrier_standard_error_eV": 0.08, "barrier_standard_error_is": "from the 0.14 eV by which such a contact's cells usually scatter", "chemical_potentials_against_the_elements_eV": {"Al": -0.27, "Sb": -0.27, "Ta": -0.55, "C": -1.11}, "cells": [{"contact_face": "(0001)", "contact_strains_percent": [0.4, -3.3], "area_angstrom2": 95.5, "formula": "C24Al75Sb46Ta48", "electron_barrier_eV": 0.71, "hole_barrier_eV": 0.86, "interface_energy_J_per_m2": 1.37, "k_mesh": [4, 2, 1], "largest_force_eV_per_angstrom": 0.08, "relaxation_settled": true, "thickest_mixed_layer_angstrom": 0.0, "contact_atoms": 107, "contact_atoms_over_3.6_angstrom_from_the_semiconductors": 82, "structure_from_the_learned_potential": {"lattice_angstrom": [[4.37, 4.37, 0.0], [-13.11, 8.74, 0.0], [2.368, 0.178, 43.319]], "species": ["Ta", "Ta", "Ta", "Ta", "Ta", "Ta", "Ta", "Ta", "Ta", "Ta", "Ta", "Ta", "Al", "Al", "Al", "Al", "Al", "Al", "Al", "Al", "Al", "Al", "Al", "Al", "Sb", "Sb", "Sb", "Sb", "Sb", "Al", "Al", "Al", "Al", "Al", "Sb", "Sb", "Sb", "Sb", "Sb", "Al", "Al", "Al", "Al", "Al", "Sb", "Sb", "Sb", "Sb", "Sb", "Al", "Al", "Al", "Al", "Al", "Sb", "Sb", "Sb", "Sb", "Sb", "Al", "Al", "Al", "Al", "Al", "Sb", "Sb", "Sb", "Sb", "Sb", "Al", "Al", "Al", "Al", "Al", "Sb", "Sb", "Sb", "Sb", "Sb", "Al", "Al", "Al", "Al", "Al", "Sb", "Sb", "Sb", "Sb", "Sb", "Al", "Al", "Al", "Al", "Al", "Sb", "Sb", "Sb", "Sb", "Sb", "Al", "Al", "Al", "Al", "Al", "Sb", "Sb", "Sb", "Sb", "Sb", "Sb", "Al", "Al", "Al", "Al", "Al", "Al", "Al", "Al", "Al", "Al", "Al", "Ta", "Ta", "Ta", "Ta", "Ta", "Ta", "Ta", "Ta", "Ta", "Ta", "Ta", "Ta", "C", "C", "C", "C", "C", "C", "C", "C", "C", "C", "C", "C", "Ta", "Ta", "Ta", "Ta", "Ta", "Ta", "Ta", "Ta", "Ta", "Ta", "Ta", "Ta", "Al", "Al", "Al", "Al", "Al", "Al", "Al", "Al", "Al", "Al", "Al", "Al", "Ta", "Ta", "Ta", "Ta", "Ta", "Ta", "Ta", "Ta", "Ta", "Ta", "Ta", "Ta", "C", "C", "C", "C", "C", "C", "C", "C", "C", "C", "C", "C"], "cartesian_positions_angstrom": [[-0.326, 2.25, -17.632], [-3.97, 5.892, -17.62], [-10.536, 10.26, -17.639], [-7.617, 9.526, -17.642], [-4.69, 8.819, -17.624], [-9.798, 7.338, -17.623], [-8.355, 12.441, -17.615], [-6.883, 6.622, -17.604], [-1.048, 5.174, -17.562], [1.881, 4.433, -17.555], [-3.235, 2.989, -17.536], [-1.77, 8.079, -17.528], [-11.026, 8.551, -15.5], [-5.254, 7.266, -15.456], [-8.87, 10.601, -15.454], [-5.928, 10.032, -15.45], [1.433, 2.715, -15.434], [-1.556, 3.559, -15.382], [-2.303, 6.412, -15.385], [0.641, 5.558, -15.371], [-3.069, 9.325, -15.388], [-8.05, 7.899, -15.399], [3.604, 4.81, -15.307], [-4.512, 4.164, -15.235], [-0.225, 2.26, -13.279], [-4.3, 6.207, -13.216], [-8.596, 6.408, -13.22], [0.009, 6.678, -13.066], [-8.789, 11.466, -13.036], [-6.543, 10.948, -11.698], [2.1, 2.227, -11.649], [-6.463, 6.463, -11.577], [-2.176, 6.497, -11.568], [-2.252, 2.227, -11.476], [-6.536, 8.739, -10.144], [-10.896, 8.756, -10.116], [2.142, 4.363, -10.026], [-2.194, 8.684, -10.023], [-2.176, 4.388, -9.953], [-8.723, 13.094, -8.539], [-8.72, 8.758, -8.544], [-4.399, 8.75, -8.505], [-4.391, 4.37, -8.458], [0.012, 4.376, -8.423], [0.003, 2.15, -6.962], [-8.74, 6.576, -6.984], [-8.73, 10.924, -6.977], [0.001, 6.566, -6.926], [-4.381, 6.572, -6.958], [-6.555, 10.925, -5.408], [-2.185, 6.555, -5.408], [-6.555, 6.555, -5.408], [2.185, 2.185, -5.408], [-2.185, 2.185, -5.408], [-10.925, 8.74, -3.863], [-6.555, 4.37, -3.863], [-6.555, 8.74, -3.863], [2.185, 4.37, -3.863], [-2.185, 4.37, -3.863], [-4.37, 8.74, -2.318], [0.0, 4.37, -2.318], [-4.37, 4.37, -2.318], [-8.74, 8.74, -2.318], [-8.74, 13.11, -2.318], [-8.74, 6.555, -0.772], [0.0, 6.555, -0.772], [-4.37, 6.555, -0.772], [-8.74, 10.925, -0.772], [0.0, 2.185, -0.772], [-2.185, 6.555, 0.772], [2.185, 2.185, 0.772], [-2.185, 2.185, 0.772], [-6.555, 6.555, 0.772], [-6.555, 10.925, 0.772], [-6.555, 4.37, 2.318], [2.185, 4.37, 2.318], [-2.185, 4.37, 2.318], [-6.555, 8.74, 2.318], [-10.925, 8.74, 2.318], [0.0, 4.37, 3.863], [-8.74, 8.74, 3.863], [-8.74, 13.11, 3.863], [-4.37, 4.37, 3.863], [-4.37, 8.74, 3.863], [0.0, 6.555, 5.408], [-8.74, 10.925, 5.408], [0.0, 2.185, 5.408], [-4.37, 6.555, 5.408], [-8.74, 6.555, 5.408], [2.185, 2.21, 6.954], [-6.566, 6.539, 6.906], [-6.551, 10.936, 6.922], [-2.192, 2.154, 6.975], [-2.176, 6.553, 6.964], [-6.566, 8.727, 8.426], [-10.88, 8.742, 8.478], [-6.535, 4.404, 8.496], [-2.162, 4.352, 8.525], [2.182, 4.345, 8.597], [-4.405, 8.792, 9.948], [-8.658, 12.991, 10.034], [-8.692, 8.707, 10.02], [-4.354, 4.488, 10.059], [-0.029, 4.371, 10.161], [-0.459, 6.68, 11.437], [-8.905, 6.537, 11.529], [-8.419, 10.824, 11.668], [0.125, 1.996, 11.692], [-4.482, 6.755, 11.733], [-2.094, 4.365, 13.705], [-6.42, 10.992, 13.703], [-2.714, 7.345, 13.766], [-1.407, 1.332, 13.832], [-11.576, 9.546, 13.855], [-8.666, 8.78, 13.845], [-7.844, 5.86, 13.85], [-5.822, 8.058, 13.854], [0.932, 3.663, 13.892], [-5.052, 5.124, 13.901], [0.202, 6.551, 13.918], [-9.493, 11.705, 13.929], [-10.338, 8.254, 15.994], [-5.249, 9.724, 16.001], [-1.605, 6.087, 16.046], [-6.698, 4.604, 16.03], [-0.87, 3.162, 16.058], [-7.434, 7.536, 16.033], [-0.141, 0.252, 16.066], [-3.793, 3.902, 16.08], [2.031, 2.426, 16.088], [1.319, 5.346, 16.097], [-8.15, 10.45, 16.087], [-4.517, 6.815, 16.093], [-3.292, 5.587, 17.343], [-0.383, 4.858, 17.337], [-1.114, 7.773, 17.345], [-2.565, 2.673, 17.346], [0.349, 1.94, 17.349], [-9.841, 9.943, 17.327], [-6.929, 9.218, 17.324], [2.537, 4.122, 17.356], [-7.655, 12.139, 17.327], [-9.121, 7.04, 17.301], [-6.211, 6.306, 17.316], [-4.022, 8.508, 17.315], [-2.801, 7.284, 18.618], [0.108, 6.55, 18.624], [-4.995, 5.093, 18.622], [-2.071, 4.366, 18.628], [0.838, 3.638, 18.632], [-9.353, 11.645, 18.624], [-6.431, 10.917, 18.601], [-1.345, 1.451, 18.631], [-11.532, 9.451, 18.616], [-8.628, 8.722, 18.606], [-5.718, 8.01, 18.608], [-7.902, 5.82, 18.595], [-1.566, 6.037, 20.902], [1.344, 5.314, 20.906], [-3.75, 3.849, 20.9], [-0.845, 3.124, 20.906], [2.064, 2.397, 20.894], [-8.127, 10.408, 20.879], [-5.213, 9.682, 20.876], [-0.12, 0.218, 20.893], [-10.317, 8.221, 20.882], [-7.398, 7.489, 20.877], [-4.481, 6.764, 20.888], [-6.668, 4.58, 20.889], [-2.797, 7.266, 23.159], [0.125, 6.544, 23.183], [-4.973, 5.074, 23.165], [-2.069, 4.348, 23.185], [0.834, 3.636, 23.178], [-9.364, 11.652, 23.152], [-6.451, 10.913, 23.141], [-1.345, 1.448, 23.193], [-11.557, 9.458, 23.158], [-8.636, 8.725, 23.141], [-5.714, 7.995, 23.14], [-7.903, 5.81, 23.141], [-3.292, 5.572, 24.455], [-0.37, 4.848, 24.466], [-1.096, 7.76, 24.458], [-2.56, 2.669, 24.487], [0.341, 1.939, 24.468], [-9.855, 9.944, 24.423], [-6.941, 9.215, 24.415], [2.54, 4.126, 24.47], [-7.672, 12.131, 24.431], [-9.126, 7.031, 24.423], [-6.205, 6.307, 24.423], [-4.018, 8.487, 24.421]]}, "structure_relaxed_in_r2scan": {"lattice_angstrom": [[4.37, 4.37, 0.0], [-13.11, 8.74, 0.0], [2.335, 0.127, 43.313]], "species": ["Ta", "Ta", "Ta", "Ta", "Ta", "Ta", "Ta", "Ta", "Ta", "Ta", "Ta", "Ta", "Al", "Al", "Al", "Al", "Al", "Al", "Al", "Al", "Al", "Al", "Al", "Al", "Sb", "Sb", "Sb", "Sb", "Sb", "Al", "Al", "Al", "Al", "Al", "Sb", "Sb", "Sb", "Sb", "Sb", "Al", "Al", "Al", "Al", "Al", "Sb", "Sb", "Sb", "Sb", "Sb", "Al", "Al", "Al", "Al", "Al", "Sb", "Sb", "Sb", "Sb", "Sb", "Al", "Al", "Al", "Al", "Al", "Sb", "Sb", "Sb", "Sb", "Sb", "Al", "Al", "Al", "Al", "Al", "Sb", "Sb", "Sb", "Sb", "Sb", "Al", "Al", "Al", "Al", "Al", "Sb", "Sb", "Sb", "Sb", "Sb", "Al", "Al", "Al", "Al", "Al", "Sb", "Sb", "Sb", "Sb", "Sb", "Al", "Al", "Al", "Al", "Al", "Sb", "Sb", "Sb", "Sb", "Sb", "Sb", "Al", "Al", "Al", "Al", "Al", "Al", "Al", "Al", "Al", "Al", "Al", "Ta", "Ta", "Ta", "Ta", "Ta", "Ta", "Ta", "Ta", "Ta", "Ta", "Ta", "Ta", "C", "C", "C", "C", "C", "C", "C", "C", "C", "C", "C", "C", "Ta", "Ta", "Ta", "Ta", "Ta", "Ta", "Ta", "Ta", "Ta", "Ta", "Ta", "Ta", "Al", "Al", "Al", "Al", "Al", "Al", "Al", "Al", "Al", "Al", "Al", "Al", "Ta", "Ta", "Ta", "Ta", "Ta", "Ta", "Ta", "Ta", "Ta", "Ta", "Ta", "Ta", "C", "C", "C", "C", "C", "C", "C", "C", "C", "C", "C", "C"], "cartesian_positions_angstrom": [[-0.289, 2.281, -17.676], [-3.949, 5.93, -17.642], [-10.495, 10.29, -17.662], [-7.583, 9.572, -17.647], [-4.663, 8.865, -17.647], [-9.755, 7.391, -17.655], [-8.309, 12.474, -17.649], [-6.853, 6.661, -17.622], [-1.018, 5.2, -17.592], [1.91, 4.465, -17.588], [-3.206, 3.007, -17.556], [-1.747, 8.129, -17.547], [-11.03, 8.594, -15.49], [-5.187, 7.277, -15.512], [-8.821, 10.754, -15.473], [-5.918, 10.122, -15.482], [1.371, 2.73, -15.478], [-1.471, 3.517, -15.442], [-2.337, 6.442, -15.429], [0.64, 5.617, -15.399], [-3.111, 9.419, -15.407], [-8.079, 7.928, -15.421], [3.679, 4.93, -15.401], [-4.452, 4.217, -15.247], [-0.191, 2.207, -13.266], [-4.349, 6.261, -13.21], [-8.588, 6.506, -13.187], [-0.02, 6.669, -13.088], [-8.831, 11.333, -12.959], [-6.542, 10.912, -11.673], [2.08, 2.132, -11.597], [-6.481, 6.471, -11.534], [-2.185, 6.467, -11.59], [-2.282, 2.215, -11.514], [-6.537, 8.727, -10.092], [-10.936, 8.69, -10.054], [2.119, 4.339, -10.053], [-2.198, 8.659, -10.027], [-2.195, 4.362, -9.965], [-8.766, 13.07, -8.524], [-8.736, 8.742, -8.526], [-4.389, 8.734, -8.495], [-4.398, 4.346, -8.463], [-0.004, 4.368, -8.445], [-0.004, 2.15, -6.959], [-8.736, 6.559, -6.965], [-8.742, 10.909, -6.955], [-0.002, 6.549, -6.92], [-4.379, 6.552, -6.949], [-6.555, 10.925, -5.408], [-2.185, 6.555, -5.408], [-6.555, 6.555, -5.408], [2.185, 2.185, -5.408], [-2.185, 2.185, -5.408], [-10.925, 8.74, -3.863], [-6.555, 4.37, -3.863], [-6.555, 8.74, -3.863], [2.185, 4.37, -3.863], [-2.185, 4.37, -3.863], [-4.37, 8.74, -2.318], [0.0, 4.37, -2.318], [-4.37, 4.37, -2.318], [-8.74, 8.74, -2.318], [-8.74, 13.11, -2.318], [-8.74, 6.555, -0.772], [0.0, 6.555, -0.772], [-4.37, 6.555, -0.772], [-8.74, 10.925, -0.772], [0.0, 2.185, -0.772], [-2.185, 6.555, 0.772], [2.185, 2.185, 0.772], [-2.185, 2.185, 0.772], [-6.555, 6.555, 0.772], [-6.555, 10.925, 0.772], [-6.555, 4.37, 2.318], [2.185, 4.37, 2.318], [-2.185, 4.37, 2.318], [-6.555, 8.74, 2.318], [-10.925, 8.74, 2.318], [0.0, 4.37, 3.863], [-8.74, 8.74, 3.863], [-8.74, 13.11, 3.863], [-4.37, 4.37, 3.863], [-4.37, 8.74, 3.863], [0.0, 6.555, 5.408], [-8.74, 10.925, 5.408], [0.0, 2.185, 5.408], [-4.37, 6.555, 5.408], [-8.74, 6.555, 5.408], [2.189, 2.211, 6.955], [-6.564, 6.552, 6.924], [-6.546, 10.956, 6.932], [-2.194, 2.18, 6.967], [-2.169, 6.584, 6.972], [-6.556, 8.749, 8.426], [-10.842, 8.762, 8.487], [-6.521, 4.426, 8.526], [-2.138, 4.378, 8.497], [2.194, 4.365, 8.554], [-4.412, 8.83, 9.969], [-8.654, 13.051, 9.986], [-8.652, 8.739, 10.062], [-4.296, 4.464, 10.064], [-0.003, 4.39, 10.128], [-0.514, 6.668, 11.401], [-8.889, 6.568, 11.546], [-8.457, 10.922, 11.639], [0.046, 2.035, 11.661], [-4.466, 6.747, 11.729], [-2.092, 4.384, 13.728], [-6.462, 10.942, 13.714], [-2.846, 7.311, 13.846], [-1.377, 1.319, 13.852], [-11.616, 9.561, 13.873], [-8.654, 8.812, 13.904], [-7.899, 5.88, 13.87], [-5.793, 8.015, 13.907], [0.912, 3.601, 13.926], [-5.087, 5.205, 13.935], [0.151, 6.56, 13.904], [-9.457, 11.621, 13.976], [-10.359, 8.222, 16.016], [-5.245, 9.693, 16.029], [-1.597, 6.045, 16.058], [-6.71, 4.583, 16.044], [-0.885, 3.12, 16.063], [-7.436, 7.499, 16.067], [-0.146, 0.216, 16.078], [-3.787, 3.871, 16.075], [2.025, 2.392, 16.112], [1.311, 5.315, 16.091], [-8.162, 10.422, 16.108], [-4.529, 6.786, 16.129], [-3.297, 5.567, 17.361], [-0.396, 4.841, 17.354], [-1.121, 7.759, 17.343], [-2.583, 2.66, 17.363], [0.327, 1.927, 17.368], [-9.86, 9.928, 17.36], [-6.938, 9.208, 17.351], [2.52, 4.115, 17.376], [-7.672, 12.13, 17.358], [-9.14, 7.033, 17.329], [-6.224, 6.29, 17.357], [-4.031, 8.499, 17.348], [-2.815, 7.285, 18.631], [0.088, 6.558, 18.64], [-5.007, 5.091, 18.644], [-2.093, 4.37, 18.645], [0.809, 3.647, 18.642], [-9.375, 11.656, 18.644], [-6.456, 10.925, 18.62], [-1.372, 1.461, 18.649], [-11.557, 9.46, 18.63], [-8.648, 8.73, 18.627], [-5.73, 8.012, 18.63], [-7.917, 5.824, 18.616], [-1.568, 6.022, 20.896], [1.335, 5.302, 20.89], [-3.752, 3.84, 20.893], [-0.844, 3.122, 20.897], [2.066, 2.386, 20.883], [-8.124, 10.396, 20.867], [-5.217, 9.671, 20.871], [-0.123, 0.209, 20.887], [-10.316, 8.217, 20.871], [-7.393, 7.482, 20.868], [-4.474, 6.752, 20.88], [-6.673, 4.569, 20.875], [-2.812, 7.279, 23.132], [0.103, 6.559, 23.154], [-4.994, 5.091, 23.139], [-2.087, 4.363, 23.158], [0.818, 3.645, 23.146], [-9.38, 11.667, 23.12], [-6.464, 10.926, 23.108], [-1.365, 1.462, 23.16], [-11.572, 9.472, 23.124], [-8.652, 8.741, 23.1], [-5.731, 8.016, 23.11], [-7.919, 5.83, 23.107], [-3.311, 5.572, 24.42], [-0.384, 4.84, 24.439], [-1.104, 7.764, 24.428], [-2.578, 2.673, 24.459], [0.324, 1.933, 24.429], [-9.855, 9.939, 24.378], [-6.946, 9.222, 24.376], [2.532, 4.13, 24.426], [-7.681, 12.136, 24.391], [-9.13, 7.032, 24.382], [-6.212, 6.309, 24.387], [-4.029, 8.492, 24.388]]}}, {"contact_face": "(0001)", "contact_strains_percent": [4.2, -4.2], "area_angstrom2": 114.6, "formula": "C28Al84Sb49Ta56", "electron_barrier_eV": 0.61, "hole_barrier_eV": 0.96, "interface_energy_J_per_m2": 1.3, "rough_electron_barriers_at_the_semiconductors_upper_and_lower_faces_from_the_field_in_its_middle_eV": [0.55, 0.67], "k_mesh": [4, 2, 1], "largest_force_eV_per_angstrom": 0.077, "relaxation_settled": true, "thickest_mixed_layer_angstrom": 0.0, "contact_atoms": 126, "contact_atoms_over_3.6_angstrom_from_the_semiconductors": 98, "structure_from_the_learned_potential": {"lattice_angstrom": [[4.37, 4.37, 0.0], [-13.11, 13.11, 0.0], [-5.877, 4.048, 40.171]], "species": ["Ta", "Ta", "Ta", "Ta", "Ta", "Ta", "Ta", "Ta", "Ta", "Ta", "Ta", "Ta", "Ta", "Ta", "Al", "Al", "Al", "Al", "Al", "Al", "Al", "Al", "Al", "Al", "Al", "Al", "Al", "Al", "Sb", "Sb", "Sb", "Sb", "Sb", "Sb", "Al", "Al", "Al", "Al", "Al", "Al", "Sb", "Sb", "Sb", "Sb", "Sb", "Sb", "Al", "Al", "Al", "Al", "Al", "Al", "Sb", "Sb", "Sb", "Sb", "Sb", "Sb", "Al", "Al", "Al", "Al", "Al", "Al", "Sb", "Sb", "Sb", "Sb", "Sb", "Sb", "Al", "Al", "Al", "Al", "Al", "Al", "Sb", "Sb", "Sb", "Sb", "Sb", "Sb", "Al", "Al", "Al", "Al", "Al", "Al", "Sb", "Sb", "Sb", "Sb", "Sb", "Sb", "Al", "Al", "Al", "Al", "Al", "Al", "Sb", "Sb", "Sb", "Sb", "Sb", "Sb", "Al", "Al", "Al", "Al", "Al", "Al", "Sb", "Sb", "Sb", "Sb", "Sb", "Sb", "Sb", "Al", "Al", "Al", "Al", "Al", "Al", "Al", "Al", "Al", "Al", "Al", "Al", "Al", "Al", "Ta", "Ta", "Ta", "Ta", "Ta", "Ta", "Ta", "Ta", "Ta", "Ta", "Ta", "Ta", "Ta", "Ta", "C", "C", "C", "C", "C", "C", "C", "C", "C", "C", "C", "C", "C", "C", "Ta", "Ta", "Ta", "Ta", "Ta", "Ta", "Ta", "Ta", "Ta", "Ta", "Ta", "Ta", "Ta", "Ta", "Al", "Al", "Al", "Al", "Al", "Al", "Al", "Al", "Al", "Al", "Al", "Al", "Al", "Al", "Ta", "Ta", "Ta", "Ta", "Ta", "Ta", "Ta", "Ta", "Ta", "Ta", "Ta", "Ta", "Ta", "Ta", "C", "C", "C", "C", "C", "C", "C", "C", "C", "C", "C", "C", "C", "C"], "cartesian_positions_angstrom": [[-2.818, 8.768, -14.529], [-6.278, 12.813, -14.486], [-1.589, 2.513, -14.533], [-11.262, 11.563, -14.484], [-2.215, 5.639, -14.508], [3.397, 3.76, -14.494], [0.592, 4.697, -14.5], [-0.032, 7.81, -14.493], [-4.996, 6.581, -14.465], [-3.457, 11.882, -14.437], [-9.102, 13.75, -14.431], [1.23, 1.574, -14.451], [-5.636, 9.696, -14.42], [-8.438, 10.618, -14.396], [0.098, 3.012, -12.377], [-1.007, 9.228, -12.356], [-12.399, 12.906, -12.338], [2.325, 5.274, -12.341], [-7.498, 14.347, -12.307], [-2.75, 3.68, -12.32], [-4.571, 13.27, -12.284], [-3.923, 10.172, -12.286], [-6.131, 7.8, -12.273], [-9.621, 11.947, -12.271], [-0.559, 5.953, -12.296], [-3.277, 6.997, -12.274], [-10.339, 15.153, -12.144], [-6.797, 10.931, -12.116], [-6.539, 12.974, -10.186], [-2.551, 8.752, -10.201], [-10.783, 13.155, -10.087], [2.229, 4.003, -10.053], [-2.066, 4.797, -10.048], [-6.621, 8.985, -9.982], [-0.072, 8.811, -8.647], [-13.042, 13.031, -8.544], [0.05, 4.313, -8.486], [-4.423, 13.106, -8.506], [-8.657, 13.085, -8.468], [-4.523, 8.79, -8.383], [-8.746, 10.904, -6.956], [-8.713, 15.27, -6.948], [-4.4, 6.542, -6.97], [-4.373, 10.975, -6.92], [0.003, 2.119, -6.974], [0.017, 6.597, -7.037], [-2.185, 10.925, -5.408], [-6.555, 10.925, -5.408], [2.185, 6.555, -5.408], [-2.185, 6.555, -5.408], [-6.555, 15.295, -5.408], [2.185, 2.185, -5.408], [-6.555, 8.74, -3.863], [-6.555, 13.11, -3.863], [-2.185, 4.37, -3.863], [-2.185, 8.74, -3.863], [-10.925, 13.11, -3.863], [2.185, 4.37, -3.863], [0.0, 8.74, -2.318], [-4.37, 8.74, -2.318], [-8.74, 17.48, -2.318], [0.0, 4.37, -2.318], [-4.37, 13.11, -2.318], [-8.74, 13.11, -2.318], [-4.37, 6.555, -0.772], [-4.37, 10.925, -0.772], [0.0, 2.185, -0.772], [0.0, 6.555, -0.772], [-8.74, 10.925, -0.772], [-8.74, 15.295, -0.772], [2.185, 6.555, 0.772], [-2.185, 6.555, 0.772], [-6.555, 15.295, 0.772], [2.185, 2.185, 0.772], [-2.185, 10.925, 0.772], [-6.555, 10.925, 0.772], [-2.185, 4.37, 2.318], [-2.185, 8.74, 2.318], [-10.925, 13.11, 2.318], [2.185, 4.37, 2.318], [-6.555, 8.74, 2.318], [-6.555, 13.11, 2.318], [-8.74, 17.48, 3.863], [0.0, 4.37, 3.863], [-4.37, 13.11, 3.863], [-8.74, 13.11, 3.863], [0.0, 8.74, 3.863], [-4.37, 8.74, 3.863], [0.0, 2.185, 5.408], [0.0, 6.555, 5.408], [-8.74, 10.925, 5.408], [-8.74, 15.295, 5.408], [-4.37, 6.555, 5.408], [-4.37, 10.925, 5.408], [-6.543, 15.308, 6.96], [2.172, 2.17, 6.963], [-2.18, 10.881, 6.939], [-6.558, 10.809, 6.923], [2.187, 6.676, 6.914], [-2.194, 6.583, 6.936], [2.134, 4.468, 8.375], [-6.498, 13.024, 8.388], [-6.532, 8.639, 8.54], [-2.19, 8.725, 8.541], [-2.212, 4.46, 8.547], [-10.924, 13.107, 8.602], [4.222, 4.428, 10.01], [0.024, 4.628, 10.009], [-8.593, 13.092, 10.021], [-4.386, 12.872, 10.031], [-4.397, 4.408, 10.096], [-4.355, 8.654, 10.098], [0.016, 2.353, 11.417], [-8.653, 10.796, 11.447], [-4.414, 6.525, 11.699], [-10.224, 15.78, 11.735], [-7.161, 14.803, 11.757], [-4.73, 10.726, 11.78], [0.329, 6.719, 11.83], [-2.963, 6.08, 13.952], [-6.406, 10.078, 13.952], [-2.334, 2.893, 13.972], [-5.819, 7.014, 13.975], [-3.556, 9.264, 13.98], [-0.86, 8.201, 13.993], [2.617, 4.192, 14.011], [-7.032, 13.271, 14.01], [-9.871, 14.172, 14.011], [-0.21, 5.066, 14.01], [-4.142, 12.334, 14.01], [-7.653, 16.364, 14.027], [0.416, 2.012, 14.029], [-9.186, 11.117, 14.059], [-5.891, 11.874, 16.135], [-1.864, 4.671, 16.14], [-5.259, 8.752, 16.142], [-2.476, 7.793, 16.153], [-1.243, 1.566, 16.17], [-11.527, 13.753, 16.171], [0.95, 3.75, 16.17], [-8.697, 12.834, 16.177], [-4.654, 5.608, 16.169], [-8.07, 9.699, 16.179], [-3.081, 10.934, 16.178], [-9.332, 15.934, 16.206], [-6.506, 15.014, 16.215], [0.331, 6.864, 16.214], [-10.38, 12.398, 17.441], [-8.195, 14.572, 17.444], [2.09, 2.388, 17.434], [-0.727, 3.318, 17.427], [-0.093, 0.21, 17.437], [1.462, 5.496, 17.442], [-1.354, 6.425, 17.426], [-4.147, 7.37, 17.415], [-3.528, 4.248, 17.433], [-1.962, 9.55, 17.427], [-4.763, 10.508, 17.412], [-7.567, 11.453, 17.423], [-6.942, 8.322, 17.425], [-5.378, 13.627, 17.428], [-7.695, 16.336, 18.707], [-9.882, 14.143, 18.703], [0.411, 1.962, 18.695], [-2.396, 2.889, 18.704], [2.594, 4.147, 18.705], [-0.222, 5.066, 18.696], [-3.022, 6.002, 18.69], [-5.822, 6.95, 18.687], [-0.841, 8.192, 18.697], [-3.641, 9.13, 18.682], [-6.438, 10.081, 18.683], [-9.245, 11.027, 18.697], [-4.258, 12.264, 18.686], [-7.061, 13.202, 18.694], [-6.586, 14.938, 20.934], [-8.773, 12.75, 20.937], [-11.585, 13.692, 20.95], [-1.274, 1.494, 20.952], [-9.396, 15.869, 20.948], [0.902, 3.675, 20.955], [-1.902, 4.604, 20.948], [-4.708, 5.539, 20.933], [0.283, 6.783, 20.944], [-2.528, 7.722, 20.932], [-5.333, 8.669, 20.922], [-8.143, 9.621, 20.924], [-3.148, 10.853, 20.922], [-5.958, 11.803, 20.924], [-7.703, 16.325, 23.192], [-9.894, 14.148, 23.188], [0.409, 1.95, 23.211], [-2.389, 2.874, 23.197], [2.608, 4.142, 23.199], [-0.216, 5.069, 23.194], [-3.021, 5.996, 23.178], [-5.825, 6.939, 23.158], [-0.832, 8.185, 23.172], [-3.644, 9.126, 23.153], [-6.456, 10.072, 23.147], [-9.269, 11.016, 23.162], [-4.271, 12.258, 23.148], [-7.076, 13.205, 23.158], [-10.392, 12.385, 24.443], [-8.195, 14.577, 24.445], [2.099, 2.384, 24.468], [-0.729, 3.318, 24.472], [-0.086, 0.203, 24.478], [1.478, 5.495, 24.468], [-1.342, 6.43, 24.444], [-4.152, 7.375, 24.422], [-3.528, 4.253, 24.443], [-1.959, 9.552, 24.422], [-4.775, 10.499, 24.399], [-7.579, 11.436, 24.409], [-6.96, 8.319, 24.406], [-5.4, 13.621, 24.415]]}, "structure_relaxed_in_r2scan": {"lattice_angstrom": [[4.37, 4.37, 0.0], [-13.11, 13.11, 0.0], [-5.862, 4.033, 40.178]], "species": ["Ta", "Ta", "Ta", "Ta", "Ta", "Ta", "Ta", "Ta", "Ta", "Ta", "Ta", "Ta", "Ta", "Ta", "Al", "Al", "Al", "Al", "Al", "Al", "Al", "Al", "Al", "Al", "Al", "Al", "Al", "Al", "Sb", "Sb", "Sb", "Sb", "Sb", "Sb", "Al", "Al", "Al", "Al", "Al", "Al", "Sb", "Sb", "Sb", "Sb", "Sb", "Sb", "Al", "Al", "Al", "Al", "Al", "Al", "Sb", "Sb", "Sb", "Sb", "Sb", "Sb", "Al", "Al", "Al", "Al", "Al", "Al", "Sb", "Sb", "Sb", "Sb", "Sb", "Sb", "Al", "Al", "Al", "Al", "Al", "Al", "Sb", "Sb", "Sb", "Sb", "Sb", "Sb", "Al", "Al", "Al", "Al", "Al", "Al", "Sb", "Sb", "Sb", "Sb", "Sb", "Sb", "Al", "Al", "Al", "Al", "Al", "Al", "Sb", "Sb", "Sb", "Sb", "Sb", "Sb", "Al", "Al", "Al", "Al", "Al", "Al", "Sb", "Sb", "Sb", "Sb", "Sb", "Sb", "Sb", "Al", "Al", "Al", "Al", "Al", "Al", "Al", "Al", "Al", "Al", "Al", "Al", "Al", "Al", "Ta", "Ta", "Ta", "Ta", "Ta", "Ta", "Ta", "Ta", "Ta", "Ta", "Ta", "Ta", "Ta", "Ta", "C", "C", "C", "C", "C", "C", "C", "C", "C", "C", "C", "C", "C", "C", "Ta", "Ta", "Ta", "Ta", "Ta", "Ta", "Ta", "Ta", "Ta", "Ta", "Ta", "Ta", "Ta", "Ta", "Al", "Al", "Al", "Al", "Al", "Al", "Al", "Al", "Al", "Al", "Al", "Al", "Al", "Al", "Ta", "Ta", "Ta", "Ta", "Ta", "Ta", "Ta", "Ta", "Ta", "Ta", "Ta", "Ta", "Ta", "Ta", "C", "C", "C", "C", "C", "C", "C", "C", "C", "C", "C", "C", "C", "C"], "cartesian_positions_angstrom": [[-2.82, 8.775, -14.578], [-6.264, 12.814, -14.526], [-1.584, 2.513, -14.537], [-11.254, 11.569, -14.506], [-2.213, 5.622, -14.52], [3.398, 3.762, -14.481], [0.597, 4.693, -14.514], [-0.036, 7.793, -14.489], [-4.999, 6.582, -14.499], [-3.448, 11.876, -14.473], [-9.088, 13.744, -14.456], [1.229, 1.584, -14.482], [-5.638, 9.692, -14.465], [-8.437, 10.625, -14.436], [0.106, 3.018, -12.363], [-1.1, 9.26, -12.406], [-12.352, 12.958, -12.373], [2.33, 5.26, -12.357], [-7.381, 14.284, -12.373], [-2.693, 3.766, -12.363], [-4.614, 13.259, -12.334], [-3.868, 10.117, -12.357], [-6.13, 7.869, -12.305], [-9.609, 12.001, -12.297], [-0.627, 5.915, -12.295], [-3.191, 7.135, -12.361], [-10.336, 15.138, -12.161], [-6.745, 10.971, -12.152], [-6.58, 12.974, -10.169], [-2.426, 8.744, -10.159], [-10.757, 13.16, -10.078], [2.202, 4.055, -10.038], [-2.05, 4.741, -9.999], [-6.644, 8.976, -9.99], [-0.036, 8.78, -8.589], [-13.031, 13.016, -8.566], [0.059, 4.296, -8.447], [-4.426, 13.076, -8.512], [-8.666, 13.088, -8.428], [-4.512, 8.803, -8.445], [-8.753, 10.884, -6.948], [-8.716, 15.279, -6.93], [-4.394, 6.561, -6.977], [-4.378, 10.951, -6.914], [0.003, 2.089, -6.962], [0.013, 6.57, -6.992], [-2.185, 10.925, -5.408], [-6.555, 10.925, -5.408], [2.185, 6.555, -5.408], [-2.185, 6.555, -5.408], [-6.555, 15.295, -5.408], [2.185, 2.185, -5.408], [-6.555, 8.74, -3.863], [-6.555, 13.11, -3.863], [-2.185, 4.37, -3.863], [-2.185, 8.74, -3.863], [-10.925, 13.11, -3.863], [2.185, 4.37, -3.863], [0.0, 8.74, -2.318], [-4.37, 8.74, -2.318], [-8.74, 17.48, -2.318], [0.0, 4.37, -2.318], [-4.37, 13.11, -2.318], [-8.74, 13.11, -2.318], [-4.37, 6.555, -0.772], [-4.37, 10.925, -0.772], [0.0, 2.185, -0.772], [0.0, 6.555, -0.772], [-8.74, 10.925, -0.772], [-8.74, 15.295, -0.772], [2.185, 6.555, 0.772], [-2.185, 6.555, 0.772], [-6.555, 15.295, 0.772], [2.185, 2.185, 0.772], [-2.185, 10.925, 0.772], [-6.555, 10.925, 0.772], [-2.185, 4.37, 2.318], [-2.185, 8.74, 2.318], [-10.925, 13.11, 2.318], [2.185, 4.37, 2.318], [-6.555, 8.74, 2.318], [-6.555, 13.11, 2.318], [-8.74, 17.48, 3.863], [0.0, 4.37, 3.863], [-4.37, 13.11, 3.863], [-8.74, 13.11, 3.863], [0.0, 8.74, 3.863], [-4.37, 8.74, 3.863], [0.0, 2.185, 5.408], [0.0, 6.555, 5.408], [-8.74, 10.925, 5.408], [-8.74, 15.295, 5.408], [-4.37, 6.555, 5.408], [-4.37, 10.925, 5.408], [-6.544, 15.313, 6.952], [2.168, 2.169, 6.956], [-2.178, 10.901, 6.957], [-6.557, 10.826, 6.934], [2.184, 6.679, 6.919], [-2.194, 6.595, 6.955], [2.115, 4.459, 8.345], [-6.524, 13.055, 8.371], [-6.541, 8.665, 8.545], [-2.172, 8.744, 8.553], [-2.234, 4.456, 8.543], [-10.954, 13.111, 8.592], [4.186, 4.454, 9.998], [0.015, 4.635, 9.984], [-8.625, 13.158, 10.008], [-4.419, 12.948, 10.029], [-4.396, 4.438, 10.159], [-4.342, 8.707, 10.108], [0.038, 2.361, 11.39], [-8.7, 10.886, 11.423], [-4.392, 6.59, 11.725], [-10.242, 15.816, 11.718], [-7.174, 14.752, 11.772], [-4.832, 10.813, 11.702], [0.308, 6.672, 11.815], [-2.974, 6.074, 14.002], [-6.306, 10.066, 13.97], [-2.409, 2.869, 14.016], [-5.76, 6.889, 14.033], [-3.498, 9.245, 14.03], [-0.79, 8.261, 14.067], [2.683, 4.139, 14.036], [-6.962, 13.301, 14.044], [-9.807, 14.256, 14.034], [-0.169, 5.185, 14.067], [-4.128, 12.206, 14.037], [-7.612, 16.326, 14.057], [0.397, 2.031, 14.033], [-9.108, 11.086, 14.064], [-5.876, 11.827, 16.149], [-1.84, 4.644, 16.178], [-5.236, 8.709, 16.169], [-2.458, 7.763, 16.216], [-1.221, 1.534, 16.179], [-11.508, 13.739, 16.168], [0.976, 3.727, 16.176], [-8.676, 12.806, 16.183], [-4.636, 5.592, 16.246], [-8.043, 9.642, 16.173], [-3.054, 10.892, 16.23], [-9.301, 15.913, 16.221], [-6.47, 14.99, 16.222], [0.343, 6.85, 16.264], [-10.376, 12.389, 17.447], [-8.184, 14.552, 17.456], [2.098, 2.377, 17.446], [-0.719, 3.3, 17.447], [-0.083, 0.201, 17.455], [1.472, 5.477, 17.466], [-1.346, 6.401, 17.471], [-4.148, 7.363, 17.475], [-3.517, 4.234, 17.484], [-1.954, 9.535, 17.489], [-4.763, 10.484, 17.445], [-7.569, 11.43, 17.431], [-6.938, 8.302, 17.454], [-5.372, 13.601, 17.436], [-7.702, 16.327, 18.71], [-9.891, 14.134, 18.7], [0.408, 1.952, 18.704], [-2.399, 2.876, 18.726], [2.591, 4.139, 18.714], [-0.224, 5.052, 18.716], [-3.026, 5.994, 18.72], [-5.835, 6.949, 18.731], [-0.848, 8.177, 18.734], [-3.656, 9.128, 18.714], [-6.457, 10.074, 18.692], [-9.26, 11.016, 18.699], [-4.274, 12.257, 18.699], [-7.072, 13.194, 18.695], [-6.603, 14.908, 20.928], [-8.791, 12.724, 20.923], [-11.604, 13.673, 20.938], [-1.292, 1.476, 20.949], [-9.41, 15.849, 20.94], [0.89, 3.664, 20.951], [-1.921, 4.593, 20.952], [-4.73, 5.518, 20.948], [0.269, 6.765, 20.953], [-2.553, 7.708, 20.954], [-5.367, 8.672, 20.931], [-8.17, 9.602, 20.924], [-3.178, 10.843, 20.939], [-5.985, 11.784, 20.926], [-7.711, 16.324, 23.178], [-9.899, 14.141, 23.169], [0.406, 1.954, 23.19], [-2.393, 2.881, 23.19], [2.602, 4.146, 23.18], [-0.218, 5.069, 23.189], [-3.028, 5.998, 23.184], [-5.83, 6.946, 23.155], [-0.843, 8.191, 23.18], [-3.649, 9.13, 23.164], [-6.467, 10.068, 23.148], [-9.271, 11.009, 23.154], [-4.284, 12.253, 23.152], [-7.078, 13.202, 23.151], [-10.392, 12.371, 24.415], [-8.188, 14.573, 24.409], [2.108, 2.373, 24.439], [-0.721, 3.31, 24.452], [-0.085, 0.198, 24.449], [1.49, 5.498, 24.443], [-1.338, 6.427, 24.442], [-4.145, 7.37, 24.417], [-3.521, 4.246, 24.435], [-1.953, 9.548, 24.417], [-4.775, 10.495, 24.399], [-7.572, 11.42, 24.4], [-6.954, 8.304, 24.396], [-5.399, 13.604, 24.41]]}}, {"contact_face": "(0001)", "contact_strains_percent": [-1.6, -5.3], "area_angstrom2": 114.6, "formula": "C30Al87Sb50Ta60", "electron_barrier_eV": 0.72, "hole_barrier_eV": 0.85, "interface_energy_J_per_m2": 1.51, "rough_electron_barriers_at_the_semiconductors_upper_and_lower_faces_from_the_field_in_its_middle_eV": [0.82, 0.62], "k_mesh": [4, 2, 1], "largest_force_eV_per_angstrom": 0.075, "relaxation_settled": true, "thickest_mixed_layer_angstrom": 0.0, "contact_atoms": 135, "contact_atoms_over_3.6_angstrom_from_the_semiconductors": 107, "structure_from_the_learned_potential": {"lattice_angstrom": [[-8.74, 0.0, 0.0], [-4.37, -13.11, 0.0], [1.464, -4.102, 40.87]], "species": ["Ta", "Ta", "Ta", "Ta", "Ta", "Ta", "Ta", "Ta", "Ta", "Ta", "Ta", "Ta", "Ta", "Ta", "Ta", "Al", "Al", "Al", "Al", "Al", "Al", "Al", "Al", "Al", "Al", "Al", "Al", "Al", "Al", "Al", "Sb", "Sb", "Sb", "Sb", "Sb", "Sb", "Al", "Al", "Al", "Al", "Al", "Al", "Sb", "Sb", "Sb", "Sb", "Sb", "Sb", "Al", "Al", "Al", "Al", "Al", "Al", "Sb", "Sb", "Sb", "Sb", "Sb", "Sb", "Al", "Al", "Al", "Al", "Al", "Al", "Sb", "Sb", "Sb", "Sb", "Sb", "Sb", "Al", "Al", "Al", "Al", "Al", "Al", "Sb", "Sb", "Sb", "Sb", "Sb", "Sb", "Al", "Al", "Al", "Al", "Al", "Al", "Sb", "Sb", "Sb", "Sb", "Sb", "Sb", "Al", "Al", "Al", "Al", "Al", "Al", "Sb", "Sb", "Sb", "Sb", "Sb", "Sb", "Al", "Al", "Al", "Al", "Al", "Al", "Sb", "Sb", "Sb", "Sb", "Sb", "Sb", "Sb", "Sb", "Al", "Al", "Al", "Al", "Al", "Al", "Al", "Al", "Al", "Al", "Al", "Al", "Al", "Al", "Al", "Ta", "Ta", "Ta", "Ta", "Ta", "Ta", "Ta", "Ta", "Ta", "Ta", "Ta", "Ta", "Ta", "Ta", "Ta", "C", "C", "C", "C", "C", "C", "C", "C", "C", "C", "C", "C", "C", "C", "C", "Ta", "Ta", "Ta", "Ta", "Ta", "Ta", "Ta", "Ta", "Ta", "Ta", "Ta", "Ta", "Ta", "Ta", "Ta", "Al", "Al", "Al", "Al", "Al", "Al", "Al", "Al", "Al", "Al", "Al", "Al", "Al", "Al", "Al", "Ta", "Ta", "Ta", "Ta", "Ta", "Ta", "Ta", "Ta", "Ta", "Ta", "Ta", "Ta", "Ta", "Ta", "Ta", "C", "C", "C", "C", "C", "C", "C", "C", "C", "C", "C", "C", "C", "C", "C"], "cartesian_positions_angstrom": [[-6.549, -9.195, -14.617], [-6.549, -3.95, -14.606], [-2.178, -1.328, -14.611], [-10.919, -11.827, -14.608], [-2.179, -6.575, -14.572], [-9.455, -9.204, -14.566], [-3.642, -9.204, -14.568], [-5.095, -6.575, -14.569], [-8.002, -6.576, -14.568], [-5.086, -1.329, -14.57], [-8.01, -1.329, -14.571], [-9.467, -3.948, -14.551], [-5.099, -11.82, -14.559], [-3.63, -3.948, -14.55], [-7.998, -11.821, -14.557], [-10.926, -8.334, -12.387], [-9.481, -5.665, -12.372], [-8.034, -8.277, -12.372], [-5.075, -8.279, -12.375], [-3.63, -5.665, -12.372], [-9.449, -10.94, -12.369], [-3.662, -10.937, -12.37], [-6.554, -0.554, -12.364], [-8.067, -3.027, -12.357], [-5.043, -3.029, -12.358], [-0.719, -0.392, -12.366], [-3.649, -0.393, -12.365], [-6.556, -5.731, -12.353], [-6.555, -10.938, -12.332], [-2.185, -3.024, -12.304], [-6.556, -4.159, -10.177], [-6.556, -9.182, -10.171], [-10.927, -12.258, -10.133], [-2.184, -0.958, -10.098], [-2.187, -5.131, -9.979], [-10.93, -8.101, -9.779], [-8.736, -13.09, -8.628], [-4.381, -13.09, -8.626], [-8.722, -4.386, -8.492], [-4.396, -4.385, -8.489], [-8.692, -8.748, -8.466], [-4.427, -8.746, -8.462], [-8.682, -6.556, -6.936], [-8.726, -2.157, -7.004], [-4.428, -6.556, -6.933], [-4.383, -2.157, -7.002], [-8.715, -10.956, -6.974], [-4.394, -10.957, -6.974], [-6.555, -10.925, -5.408], [-6.555, -6.555, -5.408], [-10.925, -10.925, -5.408], [-2.185, -6.555, -5.408], [-2.185, -2.185, -5.408], [-6.555, -2.185, -5.408], [-6.555, -8.74, -3.863], [-6.555, -4.37, -3.863], [-10.925, -8.74, -3.863], [-2.185, -4.37, -3.863], [-6.555, -13.11, -3.863], [-10.925, -13.11, -3.863], [0.0, 0.0, -2.318], [-4.37, -8.74, -2.318], [-4.37, 0.0, -2.318], [-8.74, -8.74, -2.318], [-8.74, -4.37, -2.318], [-4.37, -4.37, -2.318], [-4.37, -10.925, -0.772], [-4.37, -6.555, -0.772], [-8.74, -10.925, -0.772], [-8.74, -6.555, -0.772], [-8.74, -2.185, -0.772], [-4.37, -2.185, -0.772], [-6.555, -2.185, 0.772], [-10.925, -10.925, 0.772], [-2.185, -2.185, 0.772], [-6.555, -10.925, 0.772], [-6.555, -6.555, 0.772], [-10.925, -6.555, 0.772], [-10.925, -13.11, 2.318], [-10.925, -8.74, 2.318], [-6.555, -13.11, 2.318], [-6.555, -8.74, 2.318], [-6.555, -4.37, 2.318], [-2.185, -4.37, 2.318], [-4.37, -4.37, 3.863], [-4.37, 0.0, 3.863], [-8.74, -4.37, 3.863], [0.0, 0.0, 3.863], [-4.37, -8.74, 3.863], [-8.74, -8.74, 3.863], [-4.37, -2.185, 5.408], [-8.74, -10.925, 5.408], [-8.74, -2.185, 5.408], [-4.37, -10.925, 5.408], [-4.37, -6.555, 5.408], [-8.74, -6.555, 5.408], [-2.185, -6.636, 6.942], [-2.185, -2.164, 6.926], [-6.556, -6.437, 6.946], [-6.556, -2.193, 7.003], [-10.926, -11.042, 6.913], [-6.556, -10.84, 6.938], [-2.178, -4.399, 8.402], [-6.548, -13.044, 8.429], [-10.919, -8.895, 8.451], [-6.551, -8.615, 8.469], [-10.919, -13.121, 8.602], [-6.551, -4.343, 8.658], [-4.365, -8.817, 10.0], [-8.734, -8.822, 10.006], [-0.085, 0.005, 10.131], [-8.862, -4.467, 10.129], [-4.237, -4.466, 10.124], [-4.271, 0.003, 10.129], [-9.483, -6.751, 11.548], [-3.624, -6.748, 11.546], [-9.49, -2.226, 11.566], [-3.614, -2.227, 11.562], [-5.106, -10.861, 11.642], [-7.984, -10.869, 11.646], [-6.549, -0.302, 12.34], [-6.548, -5.366, 12.346], [-5.071, -9.819, 14.232], [-8.019, -9.824, 14.232], [-3.638, -7.197, 14.254], [-9.446, -7.189, 14.256], [-6.542, -7.295, 14.267], [-0.704, -1.92, 14.28], [-3.639, -1.926, 14.278], [-9.417, -12.358, 14.307], [-12.415, -12.355, 14.307], [-4.975, -4.459, 14.319], [-8.11, -4.459, 14.324], [-6.545, -12.434, 14.327], [-10.913, -9.763, 14.335], [-6.543, -2.041, 14.354], [-2.172, -4.5, 14.349], [-8.003, -8.048, 16.481], [-5.084, -8.048, 16.482], [-6.544, -10.669, 16.491], [-3.641, -0.185, 16.508], [-0.709, -0.184, 16.508], [-5.087, -2.797, 16.518], [-8.001, -2.795, 16.519], [-9.457, -10.674, 16.507], [-3.632, -5.429, 16.51], [-9.457, -5.428, 16.511], [-3.632, -10.674, 16.508], [-10.913, -8.036, 16.514], [-2.173, -2.79, 16.532], [-6.544, -5.427, 16.548], [-6.544, -0.185, 16.58], [-7.998, -11.562, 17.804], [-10.913, -11.557, 17.826], [-5.082, -1.071, 17.84], [-5.087, -11.562, 17.805], [-8.004, -1.07, 17.84], [-6.543, -3.696, 17.821], [-2.173, -1.069, 17.82], [-9.459, -3.696, 17.818], [-8.0, -6.322, 17.809], [-3.626, -3.696, 17.817], [-2.173, -6.317, 17.814], [-9.458, -8.936, 17.801], [-5.084, -6.323, 17.81], [-3.626, -8.936, 17.802], [-6.542, -8.935, 17.792], [-6.543, -12.447, 19.112], [-9.45, -12.441, 19.132], [-3.63, -1.962, 19.129], [-12.377, -12.441, 19.133], [-6.544, -1.97, 19.135], [-5.082, -4.585, 19.123], [-0.718, -1.961, 19.129], [-8.005, -4.585, 19.124], [-6.544, -7.213, 19.11], [-2.173, -4.587, 19.119], [-9.453, -7.207, 19.113], [-7.999, -9.824, 19.102], [-3.633, -7.207, 19.114], [-10.913, -9.823, 19.112], [-5.088, -9.824, 19.102], [-6.548, -10.733, 21.402], [-9.458, -10.731, 21.407], [-3.632, -0.248, 21.408], [-3.636, -10.728, 21.406], [-6.546, -0.246, 21.408], [-5.089, -2.878, 21.41], [-0.724, -0.248, 21.408], [-8.006, -2.876, 21.409], [-6.546, -5.5, 21.402], [-2.177, -2.877, 21.408], [-9.461, -5.502, 21.407], [-8.004, -8.121, 21.403], [-3.634, -5.499, 21.405], [-10.916, -8.116, 21.405], [-5.091, -8.12, 21.401], [-6.548, -12.45, 23.687], [-9.458, -12.454, 23.697], [-3.629, -1.965, 23.689], [-12.369, -12.45, 23.686], [-6.547, -1.964, 23.688], [-5.088, -4.592, 23.691], [-0.718, -1.968, 23.69], [-7.998, -4.588, 23.685], [-6.547, -7.21, 23.688], [-2.178, -4.588, 23.685], [-9.458, -7.215, 23.695], [-8.001, -9.831, 23.698], [-3.629, -7.21, 23.689], [-10.915, -9.831, 23.697], [-5.088, -9.83, 23.692], [-7.997, -11.569, 25.0], [-10.916, -11.569, 24.999], [-5.086, -1.077, 24.997], [-5.086, -11.561, 24.992], [-7.996, -1.081, 24.988], [-6.549, -3.7, 24.993], [-2.176, -1.082, 24.988], [-9.456, -3.7, 24.989], [-7.996, -6.326, 24.988], [-3.623, -3.7, 24.993], [-2.176, -6.326, 24.988], [-9.456, -8.944, 25.008], [-5.086, -6.318, 24.995], [-3.623, -8.944, 25.0], [-6.548, -8.944, 25.0]]}, "structure_relaxed_in_r2scan": {"lattice_angstrom": [[-8.74, 0.0, 0.0], [-4.37, -13.11, 0.0], [1.461, -3.949, 40.892]], "species": ["Ta", "Ta", "Ta", "Ta", "Ta", "Ta", "Ta", "Ta", "Ta", "Ta", "Ta", "Ta", "Ta", "Ta", "Ta", "Al", "Al", "Al", "Al", "Al", "Al", "Al", "Al", "Al", "Al", "Al", "Al", "Al", "Al", "Al", "Sb", "Sb", "Sb", "Sb", "Sb", "Sb", "Al", "Al", "Al", "Al", "Al", "Al", "Sb", "Sb", "Sb", "Sb", "Sb", "Sb", "Al", "Al", "Al", "Al", "Al", "Al", "Sb", "Sb", "Sb", "Sb", "Sb", "Sb", "Al", "Al", "Al", "Al", "Al", "Al", "Sb", "Sb", "Sb", "Sb", "Sb", "Sb", "Al", "Al", "Al", "Al", "Al", "Al", "Sb", "Sb", "Sb", "Sb", "Sb", "Sb", "Al", "Al", "Al", "Al", "Al", "Al", "Sb", "Sb", "Sb", "Sb", "Sb", "Sb", "Al", "Al", "Al", "Al", "Al", "Al", "Sb", "Sb", "Sb", "Sb", "Sb", "Sb", "Al", "Al", "Al", "Al", "Al", "Al", "Sb", "Sb", "Sb", "Sb", "Sb", "Sb", "Sb", "Sb", "Al", "Al", "Al", "Al", "Al", "Al", "Al", "Al", "Al", "Al", "Al", "Al", "Al", "Al", "Al", "Ta", "Ta", "Ta", "Ta", "Ta", "Ta", "Ta", "Ta", "Ta", "Ta", "Ta", "Ta", "Ta", "Ta", "Ta", "C", "C", "C", "C", "C", "C", "C", "C", "C", "C", "C", "C", "C", "C", "C", "Ta", "Ta", "Ta", "Ta", "Ta", "Ta", "Ta", "Ta", "Ta", "Ta", "Ta", "Ta", "Ta", "Ta", "Ta", "Al", "Al", "Al", "Al", "Al", "Al", "Al", "Al", "Al", "Al", "Al", "Al", "Al", "Al", "Al", "Ta", "Ta", "Ta", "Ta", "Ta", "Ta", "Ta", "Ta", "Ta", "Ta", "Ta", "Ta", "Ta", "Ta", "Ta", "C", "C", "C", "C", "C", "C", "C", "C", "C", "C", "C", "C", "C", "C", "C"], "cartesian_positions_angstrom": [[-6.551, -9.354, -14.616], [-6.551, -4.108, -14.654], [-2.18, -1.483, -14.624], [-10.922, -11.974, -14.62], [-2.182, -6.735, -14.596], [-9.462, -9.351, -14.604], [-3.64, -9.352, -14.602], [-5.098, -6.723, -14.613], [-8.005, -6.725, -14.61], [-5.095, -1.486, -14.624], [-8.008, -1.488, -14.629], [-9.465, -4.112, -14.629], [-5.1, -11.976, -14.574], [-3.637, -4.112, -14.63], [-8.002, -11.976, -14.576], [-10.921, -8.456, -12.378], [-9.515, -5.795, -12.397], [-7.981, -8.43, -12.421], [-5.124, -8.428, -12.421], [-3.59, -5.794, -12.398], [-9.5, -11.09, -12.392], [-3.604, -11.092, -12.388], [-6.552, -0.605, -12.422], [-7.998, -3.219, -12.44], [-5.112, -3.224, -12.438], [-0.755, -0.641, -12.399], [-3.607, -0.633, -12.402], [-6.55, -5.797, -12.392], [-6.548, -11.057, -12.243], [-2.176, -3.123, -12.415], [-6.547, -4.232, -10.171], [-6.556, -8.968, -10.128], [-10.934, -12.447, -10.102], [-2.192, 0.128, -10.105], [-2.18, -4.518, -10.145], [-10.924, -8.097, -9.789], [-8.76, -13.065, -8.528], [-4.362, -13.072, -8.53], [-8.75, -4.377, -8.523], [-4.352, -4.377, -8.519], [-8.748, -8.752, -8.48], [-4.362, -8.752, -8.482], [-8.706, -6.548, -6.955], [-8.731, -2.172, -6.999], [-4.404, -6.55, -6.954], [-4.379, -2.17, -6.998], [-8.728, -10.928, -6.932], [-4.384, -10.93, -6.936], [-6.555, -10.925, -5.408], [-6.555, -6.555, -5.408], [-10.925, -10.925, -5.408], [-2.185, -6.555, -5.408], [-2.185, -2.185, -5.408], [-6.555, -2.185, -5.408], [-6.555, -8.74, -3.863], [-6.555, -4.37, -3.863], [-10.925, -8.74, -3.863], [-2.185, -4.37, -3.863], [-6.555, -13.11, -3.863], [-10.925, -13.11, -3.863], [0.0, 0.0, -2.318], [-4.37, -8.74, -2.318], [-4.37, 0.0, -2.318], [-8.74, -8.74, -2.318], [-8.74, -4.37, -2.318], [-4.37, -4.37, -2.318], [-4.37, -10.925, -0.772], [-4.37, -6.555, -0.772], [-8.74, -10.925, -0.772], [-8.74, -6.555, -0.772], [-8.74, -2.185, -0.772], [-4.37, -2.185, -0.772], [-6.555, -2.185, 0.772], [-10.925, -10.925, 0.772], [-2.185, -2.185, 0.772], [-6.555, -10.925, 0.772], [-6.555, -6.555, 0.772], [-10.925, -6.555, 0.772], [-10.925, -13.11, 2.318], [-10.925, -8.74, 2.318], [-6.555, -13.11, 2.318], [-6.555, -8.74, 2.318], [-6.555, -4.37, 2.318], [-2.185, -4.37, 2.318], [-4.37, -4.37, 3.863], [-4.37, 0.0, 3.863], [-8.74, -4.37, 3.863], [0.0, 0.0, 3.863], [-4.37, -8.74, 3.863], [-8.74, -8.74, 3.863], [-4.37, -2.185, 5.408], [-8.74, -10.925, 5.408], [-8.74, -2.185, 5.408], [-4.37, -10.925, 5.408], [-4.37, -6.555, 5.408], [-8.74, -6.555, 5.408], [-2.185, -6.622, 6.958], [-2.185, -2.183, 6.942], [-6.555, -6.452, 6.954], [-6.555, -2.194, 7.0], [-10.925, -11.046, 6.915], [-6.555, -10.876, 6.946], [-2.184, -4.402, 8.438], [-6.557, -13.072, 8.441], [-10.922, -8.899, 8.438], [-6.552, -8.641, 8.459], [-10.924, -13.13, 8.598], [-6.552, -4.35, 8.645], [-4.365, -8.818, 9.99], [-8.738, -8.816, 9.99], [-0.084, -0.004, 10.145], [-8.842, -4.482, 10.16], [-4.263, -4.484, 10.164], [-4.287, -0.003, 10.152], [-9.503, -6.762, 11.525], [-3.595, -6.765, 11.526], [-9.496, -2.23, 11.568], [-3.602, -2.232, 11.569], [-5.117, -10.864, 11.619], [-7.985, -10.86, 11.619], [-6.548, -0.229, 12.33], [-6.548, -5.262, 12.337], [-5.025, -9.834, 14.264], [-8.074, -9.833, 14.265], [-3.621, -7.184, 14.257], [-9.471, -7.185, 14.257], [-6.546, -7.124, 14.313], [-0.703, -1.942, 14.305], [-3.65, -1.946, 14.304], [-9.469, -12.367, 14.353], [-12.364, -12.367, 14.353], [-5.025, -4.463, 14.362], [-8.071, -4.459, 14.361], [-6.548, -12.379, 14.326], [-10.92, -9.719, 14.288], [-6.547, -1.913, 14.399], [-2.179, -4.497, 14.347], [-8.011, -8.059, 16.5], [-5.088, -8.057, 16.498], [-6.548, -10.674, 16.508], [-3.634, -0.19, 16.536], [-0.72, -0.187, 16.534], [-5.09, -2.806, 16.56], [-8.007, -2.806, 16.56], [-9.469, -10.674, 16.548], [-3.632, -5.438, 16.546], [-9.462, -5.438, 16.544], [-3.627, -10.671, 16.548], [-10.918, -8.041, 16.549], [-2.177, -2.806, 16.562], [-6.548, -5.43, 16.616], [-6.547, -0.176, 16.635], [-8.001, -11.557, 17.832], [-10.92, -11.543, 17.869], [-5.081, -1.071, 17.866], [-5.096, -11.555, 17.834], [-8.015, -1.071, 17.864], [-6.548, -3.682, 17.868], [-2.178, -1.062, 17.842], [-9.463, -3.696, 17.854], [-8.009, -6.327, 17.841], [-3.632, -3.697, 17.853], [-2.178, -6.309, 17.846], [-9.46, -8.934, 17.833], [-5.086, -6.326, 17.843], [-3.637, -8.932, 17.835], [-6.548, -8.93, 17.814], [-6.549, -12.437, 19.124], [-9.458, -12.43, 19.151], [-3.632, -1.958, 19.148], [-12.384, -12.432, 19.153], [-6.55, -1.955, 19.158], [-5.089, -4.579, 19.154], [-0.727, -1.955, 19.147], [-8.012, -4.581, 19.155], [-6.55, -7.206, 19.132], [-2.18, -4.582, 19.152], [-9.462, -7.196, 19.136], [-8.004, -9.813, 19.122], [-3.637, -7.196, 19.14], [-10.919, -9.808, 19.147], [-5.093, -9.813, 19.123], [-6.548, -10.735, 21.404], [-9.46, -10.728, 21.411], [-3.634, -0.246, 21.418], [-3.638, -10.729, 21.412], [-6.55, -0.24, 21.421], [-5.092, -2.862, 21.418], [-0.726, -0.247, 21.418], [-8.01, -2.865, 21.423], [-6.549, -5.492, 21.414], [-2.177, -2.867, 21.422], [-9.463, -5.494, 21.417], [-8.006, -8.119, 21.408], [-3.636, -5.489, 21.417], [-10.918, -8.111, 21.414], [-5.092, -8.118, 21.405], [-6.549, -12.443, 23.69], [-9.462, -12.438, 23.694], [-3.638, -1.95, 23.696], [-12.378, -12.443, 23.692], [-6.55, -1.951, 23.695], [-5.092, -4.568, 23.688], [-0.723, -1.95, 23.704], [-8.008, -4.571, 23.688], [-6.549, -7.199, 23.67], [-2.179, -4.571, 23.689], [-9.463, -7.197, 23.683], [-8.009, -9.826, 23.684], [-3.639, -7.197, 23.671], [-10.917, -9.826, 23.684], [-5.093, -9.825, 23.679], [-8.002, -11.56, 24.989], [-10.921, -11.561, 24.989], [-5.091, -1.066, 24.988], [-5.091, -11.56, 24.983], [-8.0, -1.076, 24.995], [-6.557, -3.69, 24.987], [-2.182, -1.075, 24.994], [-9.46, -3.688, 24.992], [-8.002, -6.316, 24.968], [-3.625, -3.691, 24.988], [-2.18, -6.315, 24.969], [-9.46, -8.944, 24.973], [-5.091, -6.31, 24.961], [-3.63, -8.941, 24.964], [-6.552, -8.942, 24.966]]}}], "notes_on_the_results": {"notes": ["the search could add or remove atoms at the chemical potentials given, as if from a reservoir, and the interface energy includes what that gained; had the two crystals been their only source, with pure elements left over, the same cells would give 1.52 J/m², or less if those elements reacted in turn"]}, "run_times": ["structure search with the learned potential PET-MAD, 3 runs (193 to 227 atoms): 907 to 1,687 s each on 16 vCPUs (AMD EPYC, Intel Xeon).", "r²SCAN relaxation in our DFT code, 2 runs (193 to 217 atoms): 438 to 530 s each on 16 vCPUs (AMD EPYC).", "r²SCAN single point in our DFT code (193 atoms): 2,565 s on 16 vCPUs (Intel Xeon).", "r²SCAN single point in our DFT code, 2 runs (217 to 227 atoms): 115 to 120 s each on 60 vCPUs (AMD EPYC, Intel Xeon).", "r²SCAN relaxation in our DFT code (227 atoms): 312 s on 60 vCPUs (Intel Xeon)."]}